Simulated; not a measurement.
{"material": "monolayer SnS₂ on Os(10-10)", "family": "contacts to monolayer semiconductors", "design": {"channel": "SnS2", "contact": "Os", "face": "(10-10)"}, "system": "monolayer SnS₂ on Os(10-10)", "channel": "SnS₂", "contact": "Os", "contact_structure": "hcp", "contact_face": "(10-10)", "method": "One unstrained sheet on a slab of the contact, relaxed in r²SCAN+rVV10 by our DFT code, with 0.1 eV of Gaussian smearing, from a structure that the learned potential PET-MAD had chosen and relaxed. The free sheet's HSE06 band edges, with spin–orbit shifts from r²SCAN in VASP, are placed by the electrostatic potential at the sheet's innermost atoms. The values are the cells' weighted mean.", "check_against_measurements": {"summary": "Against published spectra of 18 monolayers on clean conductors (such as those of Bruix et al.), hole barriers were 0.20 eV off (root mean square, and 0.64 at worst), and the change from one channel to another 0.13 eV off, while three monolayer transistors' electron barriers (Xing et al. and Liu et al.) were 0.16 to 0.63 eV under the calculated ones. The change from one contact to another is much less sure: in those spectra it was 0.23 eV off, no better than predicting no change (0.20), and in devices, mostly of thicker flakes that were calculated as one sheet, it was 0.34 eV off against 0.42, a gain that rests on one laboratory's series, with only 5 of 14 large calculated changes measured at half their size or more. One more measured contact gave no result, as its relaxation didn't settle. A later comparison, with one spectrum each of MoSSe, WSSe, PtTe₂, phosphorene, arsenene and PbI₂ (such as that of Sakano et al.), was worse: their hole barriers were 0.38 eV off (0.73 for phosphorene), and a change of channel 0.41 eV, against 0.73 for predicting none. Beyond those, only the dichalcogenides of Mo and W, PtSe₂, InSe and GaSe were compared. The other properties, the metallic compounds and most of the other contacts weren't.", "properties": {"electron barrier": {"bar": "missed, with an error of 0.23 eV in a change of contact in spectra, against 0.20 for predicting no change, though it met the bar in devices and, over all the spectra, for a change of channel", "least_change_taken_as_resolved": "0.45 eV"}, "hole barrier": {"bar": "missed, with an error of 0.23 eV in a change of contact in spectra, against 0.20 for predicting no change, though it met the bar in devices and, over all the spectra, for a change of channel", "least_change_taken_as_resolved": "0.45 eV"}}, "failed": {"a barrier's change between two contacts, against spectra": "an error in a change of 0.23 eV, against a bar of 0.40 and 0.20 for predicting no change, though it beat that against devices"}}, "limits": "This is an ideal, clean and static contact to an undoped sheet, unlike a metal that is evaporated straight onto one. The free sheet's edges are moved rigidly, which leaves out the contact's screening of the gap and the mixing of their states. Barriers read from transistors can be far lower. Only pure Fe, Co and Ni have spin, and no charge density wave is looked for, though a contact's free top layer can relax into one. The sheet can shift one thin slab's work function by up to about 0.3 eV.", "caution": "Some of these results are doubtful; see the notes after them.", "definitions": "The electron barrier is the sheet's conduction edge less the Fermi level, and the hole barrier the Fermi level less its valence edge. The spacing is between the two facing planes of atoms. The work of separation parts the two without letting either relax.", "free_sheet": {"structure": "1T", "lattice_A": [3.655, 3.655], "ionisation_energy_eV": 7.399, "electron_affinity_eV": 4.935}, "values": {"electron_barrier_eV": 0.835, "hole_barrier_eV": 1.629, "work_function_of_slab_underside_eV": 5.204, "vacuum_level_change_on_adding_sheet_eV": 0.639, "rigid_work_of_separation_J_per_m2": 6.873, "spacing_between_outer_planes_A": 1.53}, "cells": [{"contact_thickness": "8 planes", "contact_strains": [0.0038, -0.0203], "area_A2": 138.85, "weight": 0.5, "values": {"electron_barrier_eV": 0.844, "hole_barrier_eV": 1.62, "work_function_of_slab_underside_eV": 5.226, "vacuum_level_change_on_adding_sheet_eV": 0.608, "rigid_work_of_separation_J_per_m2": 7.154, "spacing_between_outer_planes_A": 1.483}, "largest_force_eV_per_A": 0.034, "structure_from_learned_potential": {"cell_A": [[-5.483, -9.496, 0.0], [10.966, -6.331, 0.0], [0.0, 0.0, 28.437]], "symbols": ["Sn", "S", "S", "Sn", "S", "S", "Sn", "S", "S", "Sn", "S", "S", "Sn", "S", "S", "Sn", "S", "S", "Sn", "S", "S", "Sn", "S", "S", "Sn", "S", "S", "Sn", "S", "S", "Sn", "S", "S", "Sn", "S", "S", "Os", "Os", "Os", "Os", "Os", "Os", "Os", "Os", "Os", "Os", "Os", "Os", "Os", "Os", "Os", "Os", "Os", "Os", "Os", "Os", "Os", "Os", "Os", "Os", "Os", "Os", "Os", "Os", "Os", "Os", "Os", "Os", "Os", "Os", "Os", "Os", "Os", "Os", "Os", "Os", "Os", "Os", "Os", "Os", "Os", "Os", "Os", "Os", "Os", "Os", "Os", "Os", "Os", "Os", "Os", "Os", "Os", "Os", "Os", "Os", "Os", "Os", "Os", "Os", "Os", "Os", "Os", "Os", "Os", "Os", "Os", "Os", "Os", "Os", "Os", "Os", "Os", "Os", "Os", "Os", "Os", "Os", "Os", "Os", "Os", "Os", "Os", "Os", "Os", "Os", "Os", "Os", "Os", "Os", "Os", "Os"], "positions_A": [[3.34, -25.147, 19.466], [3.378, -22.971, 20.848], [4.623, -23.464, 16.247], [1.457, -22.039, 19.429], [1.575, -19.829, 20.716], [2.829, -20.578, 16.988], [8.889, -28.398, 19.711], [8.862, -26.101, 20.828], [10.481, -26.675, 16.198], [7.028, -25.193, 19.269], [7.046, -23.043, 20.671], [8.359, -23.738, 16.017], [5.171, -21.871, 19.381], [5.241, -19.878, 21.002], [6.632, -20.917, 16.547], [3.516, -18.575, 19.607], [3.449, -16.719, 21.437], [5.79, -17.776, 16.221], [10.695, -24.946, 19.438], [10.642, -23.026, 21.169], [13.113, -23.611, 15.995], [9.031, -21.998, 19.421], [8.907, -19.894, 20.89], [10.889, -20.773, 16.218], [7.056, -18.775, 19.538], [7.142, -16.715, 21.09], [9.156, -17.889, 16.969], [5.172, -15.611, 19.875], [5.284, -13.428, 21.229], [7.293, -15.043, 16.23], [12.626, -21.937, 19.992], [12.577, -19.765, 21.348], [14.724, -20.939, 16.057], [10.886, -18.919, 19.583], [10.726, -16.678, 20.829], [12.474, -18.046, 16.214], [3.223, -11.34, 14.745], [-0.38, -9.246, 14.722], [-4.154, -7.112, 14.716], [4.572, -8.999, 14.764], [0.901, -6.831, 14.91], [-2.698, -4.768, 14.871], [5.95, -6.618, 14.744], [2.32, -4.518, 14.735], [-1.388, -2.372, 14.748], [7.267, -4.189, 14.908], [3.65, -2.096, 14.862], [0.045, -0.012, 14.863], [0.674, -11.48, 14.012], [-2.94, -9.371, 14.034], [4.324, -13.6, 13.993], [2.074, -9.079, 14.0], [-1.6, -6.98, 14.041], [5.751, -11.21, 14.007], [3.426, -6.739, 14.006], [-0.242, -4.62, 14.004], [7.082, -8.885, 13.99], [4.788, -4.34, 14.021], [1.156, -2.262, 14.034], [8.465, -6.43, 14.045], [2.513, -12.53, 12.444], [-1.142, -10.42, 12.444], [-4.798, -8.309, 12.444], [3.884, -10.156, 12.444], [0.228, -8.046, 12.444], [-3.427, -5.935, 12.444], [5.254, -7.782, 12.444], [1.599, -5.672, 12.444], [-2.056, -3.561, 12.444], [6.625, -5.408, 12.444], [2.97, -3.297, 12.444], [-0.685, -1.187, 12.444], [5.483, -3.166, 11.658], [1.828, -1.055, 11.658], [9.138, -5.276, 11.658], [1.371, -10.288, 11.658], [-2.284, -8.178, 11.658], [5.026, -12.398, 11.658], [2.741, -7.914, 11.658], [-0.914, -5.803, 11.658], [6.397, -10.024, 11.658], [4.112, -5.54, 11.658], [0.457, -3.429, 11.658], [7.767, -7.65, 11.658], [1.828, -13.717, 10.043], [-1.828, -11.607, 10.043], [-5.483, -9.496, 10.043], [3.198, -11.343, 10.043], [-0.457, -9.233, 10.043], [-4.112, -7.122, 10.043], [4.569, -8.969, 10.043], [0.914, -6.859, 10.043], [-2.741, -4.748, 10.043], [5.94, -6.595, 10.043], [2.284, -4.484, 10.043], [-1.371, -2.374, 10.043], [4.798, -4.353, 9.245], [1.142, -2.242, 9.245], [8.453, -6.463, 9.245], [0.685, -11.475, 9.245], [-2.97, -9.365, 9.245], [4.341, -13.585, 9.245], [2.056, -9.101, 9.245], [-1.599, -6.99, 9.245], [5.711, -11.211, 9.245], [3.427, -6.727, 9.245], [-0.228, -4.616, 9.245], [7.082, -8.837, 9.245], [6.625, -5.408, 7.679], [2.97, -3.297, 7.679], [-0.685, -1.187, 7.679], [2.513, -12.53, 7.679], [-1.142, -10.42, 7.679], [-4.798, -8.309, 7.679], [3.884, -10.156, 7.679], [0.228, -8.046, 7.679], [-3.427, -5.935, 7.679], [5.254, -7.782, 7.679], [1.599, -5.672, 7.679], [-2.056, -3.561, 7.679], [4.112, -5.54, 7.0], [0.457, -3.429, 7.0], [7.767, -7.65, 7.0], [5.483, -3.166, 7.0], [1.828, -1.055, 7.0], [9.138, -5.276, 7.0], [1.371, -10.288, 7.0], [-2.284, -8.178, 7.0], [5.026, -12.398, 7.0], [2.741, -7.914, 7.0], [-0.914, -5.803, 7.0], [6.397, -10.024, 7.0]]}, "structure_after_dft": {"cell_A": [[-5.483, -9.496, 0.0], [10.966, -6.331, 0.0], [0.0, 0.0, 28.437]], "symbols": ["Sn", "S", "S", "Sn", "S", "S", "Sn", "S", "S", "Sn", "S", "S", "Sn", "S", "S", "Sn", "S", "S", "Sn", "S", "S", "Sn", "S", "S", "Sn", "S", "S", "Sn", "S", "S", "Sn", "S", "S", "Sn", "S", "S", "Os", "Os", "Os", "Os", "Os", "Os", "Os", "Os", "Os", "Os", "Os", "Os", "Os", "Os", "Os", "Os", "Os", "Os", "Os", "Os", "Os", "Os", "Os", "Os", "Os", "Os", "Os", "Os", "Os", "Os", "Os", "Os", "Os", "Os", "Os", "Os", "Os", "Os", "Os", "Os", "Os", "Os", "Os", "Os", "Os", "Os", "Os", "Os", "Os", "Os", "Os", "Os", "Os", "Os", "Os", "Os", "Os", "Os", "Os", "Os", "Os", "Os", "Os", "Os", "Os", "Os", "Os", "Os", "Os", "Os", "Os", "Os", "Os", "Os", "Os", "Os", "Os", "Os", "Os", "Os", "Os", "Os", "Os", "Os", "Os", "Os", "Os", "Os", "Os", "Os", "Os", "Os", "Os", "Os", "Os", "Os"], "positions_A": [[3.411, -25.098, 19.606], [3.399, -22.896, 20.942], [4.596, -23.35, 16.225], [1.525, -22.109, 19.356], [1.599, -19.819, 20.509], [2.823, -20.649, 17.028], [8.901, -28.328, 19.47], [8.953, -26.128, 20.78], [10.459, -26.617, 16.229], [7.019, -25.096, 19.439], [7.094, -23.032, 20.98], [8.229, -23.755, 16.044], [5.292, -21.988, 19.455], [5.235, -19.806, 20.799], [6.178, -20.68, 16.266], [3.522, -18.648, 19.27], [3.395, -16.689, 20.983], [5.749, -17.739, 16.265], [10.67, -24.96, 19.242], [10.743, -22.996, 20.923], [13.038, -23.777, 16.071], [8.885, -21.88, 19.546], [8.897, -19.855, 21.133], [10.909, -20.808, 16.259], [7.209, -18.742, 19.535], [7.07, -16.667, 21.069], [9.85, -17.056, 16.684], [5.255, -15.615, 19.581], [5.216, -13.48, 21.018], [7.286, -15.043, 16.248], [12.584, -21.893, 19.524], [12.61, -19.821, 21.052], [14.74, -20.904, 16.116], [10.722, -18.822, 19.637], [10.763, -16.655, 21.022], [12.549, -18.107, 16.25], [3.236, -11.314, 14.771], [-0.502, -9.317, 14.865], [-4.154, -7.108, 14.738], [4.527, -8.973, 14.787], [0.915, -6.782, 14.896], [-2.703, -4.769, 14.9], [5.991, -6.634, 14.777], [2.32, -4.484, 14.746], [-1.428, -2.329, 14.771], [7.282, -4.231, 14.933], [3.645, -2.105, 14.816], [0.016, 0.011, 14.892], [0.708, -11.493, 14.04], [-2.985, -9.376, 14.037], [4.335, -13.591, 14.029], [2.025, -9.075, 14.041], [-1.589, -6.979, 14.043], [5.745, -11.191, 14.032], [3.42, -6.732, 14.029], [-0.248, -4.595, 14.046], [7.066, -8.884, 14.0], [4.798, -4.367, 14.049], [1.142, -2.226, 14.054], [8.469, -6.418, 14.016], [2.513, -12.53, 12.462], [-1.142, -10.42, 12.462], [-4.798, -8.309, 12.462], [3.884, -10.156, 12.462], [0.228, -8.046, 12.462], [-3.427, -5.935, 12.462], [5.254, -7.782, 12.462], [1.599, -5.672, 12.462], [-2.056, -3.561, 12.462], [6.625, -5.408, 12.462], [2.97, -3.297, 12.462], [-0.685, -1.187, 12.462], [5.483, -3.166, 11.68], [1.828, -1.055, 11.68], [9.138, -5.276, 11.68], [1.371, -10.288, 11.68], [-2.284, -8.178, 11.68], [5.026, -12.398, 11.68], [2.741, -7.914, 11.68], [-0.914, -5.803, 11.68], [6.397, -10.024, 11.68], [4.112, -5.54, 11.68], [0.457, -3.429, 11.68], [7.767, -7.65, 11.68], [1.828, -13.717, 10.07], [-1.828, -11.607, 10.07], [-5.483, -9.496, 10.07], [3.198, -11.343, 10.07], [-0.457, -9.233, 10.07], [-4.112, -7.122, 10.07], [4.569, -8.969, 10.07], [0.914, -6.859, 10.07], [-2.741, -4.748, 10.07], [5.94, -6.595, 10.07], [2.284, -4.484, 10.07], [-1.371, -2.374, 10.07], [4.798, -4.353, 9.28], [1.142, -2.242, 9.28], [8.453, -6.463, 9.28], [0.685, -11.475, 9.28], [-2.97, -9.365, 9.28], [4.341, -13.585, 9.28], [2.056, -9.101, 9.28], [-1.599, -6.99, 9.28], [5.711, -11.211, 9.28], [3.427, -6.727, 9.28], [-0.228, -4.616, 9.28], [7.082, -8.837, 9.28], [6.625, -5.408, 7.701], [2.97, -3.297, 7.701], [-0.685, -1.187, 7.701], [2.513, -12.53, 7.701], [-1.142, -10.42, 7.701], [-4.798, -8.309, 7.701], [3.884, -10.156, 7.701], [0.228, -8.046, 7.701], [-3.427, -5.935, 7.701], [5.254, -7.782, 7.701], [1.599, -5.672, 7.701], [-2.056, -3.561, 7.701], [4.112, -5.54, 7.007], [0.457, -3.429, 7.007], [7.767, -7.65, 7.007], [5.483, -3.166, 7.007], [1.828, -1.055, 7.007], [9.138, -5.276, 7.007], [1.371, -10.288, 7.007], [-2.284, -8.178, 7.007], [5.026, -12.398, 7.007], [2.741, -7.914, 7.007], [-0.914, -5.803, 7.007], [6.397, -10.024, 7.007]]}}, {"contact_thickness": "10 planes", "contact_strains": [0.0038, -0.0203], "area_A2": 138.85, "weight": 0.5, "values": {"electron_barrier_eV": 0.826, "hole_barrier_eV": 1.638, "work_function_of_slab_underside_eV": 5.183, "vacuum_level_change_on_adding_sheet_eV": 0.67, "rigid_work_of_separation_J_per_m2": 6.592, "spacing_between_outer_planes_A": 1.577}, "largest_force_eV_per_A": 0.034, "structure_from_learned_potential": {"cell_A": [[-5.483, -9.496, 0.0], [10.966, -6.331, 0.0], [0.0, 0.0, 30.572]], "symbols": ["Sn", "S", "S", "Sn", "S", "S", "Sn", "S", "S", "Sn", "S", "S", "Sn", "S", "S", "Sn", "S", "S", "Sn", "S", "S", "Sn", "S", "S", "Sn", "S", "S", "Sn", "S", "S", "Sn", "S", "S", "Sn", "S", "S", "Os", "Os", "Os", "Os", "Os", "Os", "Os", "Os", "Os", "Os", "Os", "Os", "Os", "Os", "Os", "Os", "Os", "Os", "Os", "Os", "Os", "Os", "Os", "Os", "Os", "Os", "Os", "Os", "Os", "Os", "Os", "Os", "Os", "Os", "Os", "Os", "Os", "Os", "Os", "Os", "Os", "Os", "Os", "Os", "Os", "Os", "Os", "Os", "Os", "Os", "Os", "Os", "Os", "Os", "Os", "Os", "Os", "Os", "Os", "Os", "Os", "Os", "Os", "Os", "Os", "Os", "Os", "Os", "Os", "Os", "Os", "Os", "Os", "Os", "Os", "Os", "Os", "Os", "Os", "Os", "Os", "Os", "Os", "Os", "Os", "Os", "Os", "Os", "Os", "Os", "Os", "Os", "Os", "Os", "Os", "Os", "Os", "Os", "Os", "Os", "Os", "Os", "Os", "Os", "Os", "Os", "Os", "Os", "Os", "Os", "Os", "Os", "Os", "Os", "Os", "Os", "Os", "Os", "Os", "Os"], "positions_A": [[1.434, -20.051, 21.661], [1.42, -17.758, 22.813], [2.412, -18.616, 18.601], [-0.414, -16.881, 21.386], [-0.452, -14.798, 22.834], [0.824, -15.695, 19.422], [6.713, -23.275, 21.607], [6.852, -21.064, 22.934], [8.178, -22.108, 18.6], [4.991, -20.018, 21.503], [5.003, -17.836, 22.856], [7.218, -18.646, 18.577], [3.277, -16.797, 21.206], [3.25, -14.725, 22.687], [5.31, -15.89, 19.414], [1.34, -13.396, 21.582], [1.389, -11.65, 23.572], [3.579, -13.132, 18.63], [8.667, -19.814, 21.646], [8.674, -18.005, 23.518], [10.858, -19.146, 18.408], [7.101, -16.828, 21.807], [6.845, -14.708, 23.24], [8.777, -15.928, 18.591], [5.236, -13.576, 21.571], [5.084, -11.521, 23.187], [6.554, -11.962, 18.732], [3.085, -10.692, 21.847], [3.278, -8.364, 22.898], [4.435, -9.228, 19.452], [10.538, -16.868, 22.178], [10.604, -14.659, 23.482], [12.349, -16.472, 18.378], [8.799, -13.706, 21.91], [8.77, -11.476, 23.194], [10.157, -12.168, 18.372], [3.183, -11.354, 17.168], [-0.457, -9.226, 17.135], [-4.056, -7.161, 17.111], [4.574, -8.987, 17.286], [0.945, -6.851, 17.143], [-2.767, -4.696, 17.256], [5.984, -6.565, 17.249], [2.274, -4.499, 17.138], [-1.389, -2.384, 17.124], [7.316, -4.206, 17.173], [3.593, -2.082, 17.271], [-0.06, 0.003, 17.278], [0.666, -11.482, 16.422], [-3.01, -9.363, 16.402], [4.364, -13.602, 16.431], [2.085, -9.098, 16.387], [-1.574, -6.972, 16.405], [5.697, -11.195, 16.466], [3.471, -6.745, 16.424], [-0.238, -4.631, 16.389], [7.038, -8.803, 16.432], [4.796, -4.374, 16.388], [1.115, -2.214, 16.405], [8.452, -6.453, 16.372], [2.513, -12.53, 14.839], [-1.142, -10.42, 14.839], [-4.798, -8.309, 14.839], [3.884, -10.156, 14.839], [0.228, -8.046, 14.839], [-3.427, -5.935, 14.839], [5.254, -7.782, 14.839], [1.599, -5.672, 14.839], [-2.056, -3.561, 14.839], [6.625, -5.408, 14.839], [2.97, -3.297, 14.839], [-0.685, -1.187, 14.839], [5.483, -3.166, 14.046], [1.828, -1.055, 14.046], [9.138, -5.276, 14.046], [1.371, -10.288, 14.046], [-2.284, -8.178, 14.046], [5.026, -12.398, 14.046], [2.741, -7.914, 14.046], [-0.914, -5.803, 14.046], [6.397, -10.024, 14.046], [4.112, -5.54, 14.046], [0.457, -3.429, 14.046], [7.767, -7.65, 14.046], [1.828, -13.717, 12.446], [-1.828, -11.607, 12.446], [-5.483, -9.496, 12.446], [3.198, -11.343, 12.446], [-0.457, -9.233, 12.446], [-4.112, -7.122, 12.446], [4.569, -8.969, 12.446], [0.914, -6.859, 12.446], [-2.741, -4.748, 12.446], [5.94, -6.595, 12.446], [2.284, -4.484, 12.446], [-1.371, -2.374, 12.446], [4.798, -4.353, 11.649], [1.142, -2.242, 11.649], [8.453, -6.463, 11.649], [0.685, -11.475, 11.649], [-2.97, -9.365, 11.649], [4.341, -13.585, 11.649], [2.056, -9.101, 11.649], [-1.599, -6.99, 11.649], [5.711, -11.211, 11.649], [3.427, -6.727, 11.649], [-0.228, -4.616, 11.649], [7.082, -8.837, 11.649], [6.625, -5.408, 10.048], [2.97, -3.297, 10.048], [-0.685, -1.187, 10.048], [2.513, -12.53, 10.048], [-1.142, -10.42, 10.048], [-4.798, -8.309, 10.048], [3.884, -10.156, 10.048], [0.228, -8.046, 10.048], [-3.427, -5.935, 10.048], [5.254, -7.782, 10.048], [1.599, -5.672, 10.048], [-2.056, -3.561, 10.048], [4.112, -5.54, 9.245], [0.457, -3.429, 9.245], [7.767, -7.65, 9.245], [5.483, -3.166, 9.245], [1.828, -1.055, 9.245], [9.138, -5.276, 9.245], [1.371, -10.288, 9.245], [-2.284, -8.178, 9.245], [5.026, -12.398, 9.245], [2.741, -7.914, 9.245], [-0.914, -5.803, 9.245], [6.397, -10.024, 9.245], [5.94, -6.595, 7.679], [2.284, -4.484, 7.679], [-1.371, -2.374, 7.679], [1.828, -13.717, 7.679], [-1.828, -11.607, 7.679], [-5.483, -9.496, 7.679], [3.198, -11.343, 7.679], [-0.457, -9.233, 7.679], [-4.112, -7.122, 7.679], [4.569, -8.969, 7.679], [0.914, -6.859, 7.679], [-2.741, -4.748, 7.679], [3.427, -6.727, 7.0], [-0.228, -4.616, 7.0], [7.082, -8.837, 7.0], [4.798, -4.353, 7.0], [1.142, -2.242, 7.0], [8.453, -6.463, 7.0], [0.685, -11.475, 7.0], [-2.97, -9.365, 7.0], [4.341, -13.585, 7.0], [2.056, -9.101, 7.0], [-1.599, -6.99, 7.0], [5.711, -11.211, 7.0]]}, "structure_after_dft": {"cell_A": [[-5.483, -9.496, 0.0], [10.966, -6.331, 0.0], [0.0, 0.0, 30.572]], "symbols": ["Sn", "S", "S", "Sn", "S", "S", "Sn", "S", "S", "Sn", "S", "S", "Sn", "S", "S", "Sn", "S", "S", "Sn", "S", "S", "Sn", "S", "S", "Sn", "S", "S", "Sn", "S", "S", "Sn", "S", "S", "Sn", "S", "S", "Os", "Os", "Os", "Os", "Os", "Os", "Os", "Os", "Os", "Os", "Os", "Os", "Os", "Os", "Os", "Os", "Os", "Os", "Os", "Os", "Os", "Os", "Os", "Os", "Os", "Os", "Os", "Os", "Os", "Os", "Os", "Os", "Os", "Os", "Os", "Os", "Os", "Os", "Os", "Os", "Os", "Os", "Os", "Os", "Os", "Os", "Os", "Os", "Os", "Os", "Os", "Os", "Os", "Os", "Os", "Os", "Os", "Os", "Os", "Os", "Os", "Os", "Os", "Os", "Os", "Os", "Os", "Os", "Os", "Os", "Os", "Os", "Os", "Os", "Os", "Os", "Os", "Os", "Os", "Os", "Os", "Os", "Os", "Os", "Os", "Os", "Os", "Os", "Os", "Os", "Os", "Os", "Os", "Os", "Os", "Os", "Os", "Os", "Os", "Os", "Os", "Os", "Os", "Os", "Os", "Os", "Os", "Os", "Os", "Os", "Os", "Os", "Os", "Os", "Os", "Os", "Os", "Os", "Os", "Os"], "positions_A": [[1.525, -20.139, 21.618], [1.452, -17.809, 22.675], [2.496, -18.636, 18.638], [-0.407, -16.919, 21.29], [-0.417, -14.824, 22.73], [0.907, -15.711, 19.42], [6.677, -23.279, 21.496], [6.891, -21.083, 22.853], [8.184, -22.136, 18.61], [4.982, -20.02, 21.511], [5.009, -17.799, 22.782], [7.234, -18.673, 18.604], [3.29, -16.742, 21.112], [3.264, -14.704, 22.637], [5.391, -15.872, 19.4], [1.374, -13.4, 21.478], [1.42, -11.636, 23.474], [3.536, -13.11, 18.644], [8.703, -19.852, 21.532], [8.74, -18.047, 23.395], [10.837, -19.206, 18.461], [7.132, -16.812, 21.773], [6.884, -14.73, 23.259], [8.876, -15.942, 18.629], [5.3, -13.576, 21.571], [5.097, -11.478, 23.116], [6.356, -11.864, 18.594], [3.108, -10.718, 21.692], [3.241, -8.378, 22.758], [4.629, -9.278, 19.472], [10.591, -16.893, 22.044], [10.603, -14.699, 23.37], [12.498, -16.291, 18.454], [8.78, -13.674, 21.882], [8.818, -11.493, 23.253], [10.053, -12.187, 18.421], [3.134, -11.342, 17.164], [-0.386, -9.264, 17.151], [-4.073, -7.142, 17.119], [4.601, -8.994, 17.293], [0.916, -6.823, 17.166], [-2.781, -4.747, 17.274], [6.01, -6.563, 17.253], [2.286, -4.518, 17.152], [-1.357, -2.385, 17.133], [7.3, -4.196, 17.16], [3.634, -2.107, 17.307], [-0.043, -0.004, 17.249], [0.665, -11.493, 16.372], [-2.964, -9.358, 16.425], [4.33, -13.604, 16.424], [2.1, -9.077, 16.375], [-1.583, -6.978, 16.392], [5.684, -11.198, 16.412], [3.468, -6.762, 16.418], [-0.256, -4.635, 16.393], [7.051, -8.817, 16.441], [4.811, -4.361, 16.398], [1.128, -2.238, 16.412], [8.452, -6.456, 16.345], [2.513, -12.53, 14.842], [-1.142, -10.42, 14.842], [-4.798, -8.309, 14.842], [3.884, -10.156, 14.842], [0.228, -8.046, 14.842], [-3.427, -5.935, 14.842], [5.254, -7.782, 14.842], [1.599, -5.672, 14.842], [-2.056, -3.561, 14.842], [6.625, -5.408, 14.842], [2.97, -3.297, 14.842], [-0.685, -1.187, 14.842], [5.483, -3.166, 14.059], [1.828, -1.055, 14.059], [9.138, -5.276, 14.059], [1.371, -10.288, 14.059], [-2.284, -8.178, 14.059], [5.026, -12.398, 14.059], [2.741, -7.914, 14.059], [-0.914, -5.803, 14.059], [6.397, -10.024, 14.059], [4.112, -5.54, 14.059], [0.457, -3.429, 14.059], [7.767, -7.65, 14.059], [1.828, -13.717, 12.462], [-1.828, -11.607, 12.462], [-5.483, -9.496, 12.462], [3.198, -11.343, 12.462], [-0.457, -9.233, 12.462], [-4.112, -7.122, 12.462], [4.569, -8.969, 12.462], [0.914, -6.859, 12.462], [-2.741, -4.748, 12.462], [5.94, -6.595, 12.462], [2.284, -4.484, 12.462], [-1.371, -2.374, 12.462], [4.798, -4.353, 11.667], [1.142, -2.242, 11.667], [8.453, -6.463, 11.667], [0.685, -11.475, 11.667], [-2.97, -9.365, 11.667], [4.341, -13.585, 11.667], [2.056, -9.101, 11.667], [-1.599, -6.99, 11.667], [5.711, -11.211, 11.667], [3.427, -6.727, 11.667], [-0.228, -4.616, 11.667], [7.082, -8.837, 11.667], [6.625, -5.408, 10.072], [2.97, -3.297, 10.072], [-0.685, -1.187, 10.072], [2.513, -12.53, 10.072], [-1.142, -10.42, 10.072], [-4.798, -8.309, 10.072], [3.884, -10.156, 10.072], [0.228, -8.046, 10.072], [-3.427, -5.935, 10.072], [5.254, -7.782, 10.072], [1.599, -5.672, 10.072], [-2.056, -3.561, 10.072], [4.112, -5.54, 9.283], [0.457, -3.429, 9.283], [7.767, -7.65, 9.283], [5.483, -3.166, 9.283], [1.828, -1.055, 9.283], [9.138, -5.276, 9.283], [1.371, -10.288, 9.283], [-2.284, -8.178, 9.283], [5.026, -12.398, 9.283], [2.741, -7.914, 9.283], [-0.914, -5.803, 9.283], [6.397, -10.024, 9.283], [5.94, -6.595, 7.704], [2.284, -4.484, 7.704], [-1.371, -2.374, 7.704], [1.828, -13.717, 7.704], [-1.828, -11.607, 7.704], [-5.483, -9.496, 7.704], [3.198, -11.343, 7.704], [-0.457, -9.233, 7.704], [-4.112, -7.122, 7.704], [4.569, -8.969, 7.704], [0.914, -6.859, 7.704], [-2.741, -4.748, 7.704], [3.427, -6.727, 7.004], [-0.228, -4.616, 7.004], [7.082, -8.837, 7.004], [4.798, -4.353, 7.004], [1.142, -2.242, 7.004], [8.453, -6.463, 7.004], [0.685, -11.475, 7.004], [-2.97, -9.365, 7.004], [4.341, -13.585, 7.004], [2.056, -9.101, 7.004], [-1.599, -6.99, 7.004], [5.711, -11.211, 7.004]]}}], "notes_on_the_results": {"notes": ["in the first cell, the atoms of the sheet's lowest plane lie from 1.22 to 2.20 Å over the contact's top plane, and the barriers are means over places that differ by up to 0.13 eV", "in the second cell, the atoms of the sheet's lowest plane lie from 1.22 to 2.27 Å over the contact's top plane, and the barriers are means over places that differ by up to 0.48 eV", "a bond in the sheet has changed by over 10%, so the barriers only say where the free sheet's edges would lie"]}, "run_times": ["starting structure from the learned potential PET-MAD, 2 runs (132 to 156 atoms): 210 to 251 s each on 16 vCPUs (AMD EPYC).", "r²SCAN+rVV10 relaxation in our DFT code, 2 runs (132 to 156 atoms): 1,226 to 1,926 s each on 60 vCPUs (AMD EPYC).", "r²SCAN+rVV10 single point in our DFT code, 2 runs (132 to 156 atoms): 229 to 265 s each on 60 vCPUs (AMD EPYC).", "r²SCAN+rVV10 single points on the whole and its two parts in our DFT code, 2 runs (132 to 156 atoms): 211 to 292 s each on 60 vCPUs (AMD EPYC)."]}